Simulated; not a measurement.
{"formula": "Sc6CoZn5", "space_group": "Cmmm", "property": "altermagnetism and spin splitting", "method": {"name": "r²SCAN", "program": "dft", "known_error": "Its classing of a given order agreed with a second analysis for all 137 antiferromagnets in our tests, so it is as sure as the calculated order and structure."}, "notes": ["The remaining notes are on the crystal's structure and ground state.", "r²SCAN puts the magnetic metals Cr, Fe and Co too low in energy beside many of their compounds, so one that has been made can seem unstable, most of all where that element is among its competing phases.", "r²SCAN can give a metal moments that are too large, or that the real one lacks, and can choose the wrong order."], "values": {"is_altermagnet": false, "largest_spin_moment_within_a_sphere_μB": 1.49}, "structure": {"cell": {"a": 4.656, "b": 13.963, "c": 6.652}, "sites": [["Sc", "4k", 0, 0, 0.2401], ["Sc", "8n", 0, 0.3376, 0.244], ["Co", "2b", 0.5, 0, 0], ["Zn", "2c", 0.5, 0, 0.5], ["Zn", "4i", 0, 0.1679, 0], ["Zn", "4j", 0, 0.168, 0.5]], "relaxed_in": "r²SCAN", "starting_structure": "a calculated one from the Alexandria database"}, "ground_state": {"method": "r²SCAN", "program": "dft", "energy_above_hull_meV_per_atom": 7, "magnetic_order": "antiferromagnetic"}, "notes_on_the_results": {"notes": ["In the calculated order, spins are parallel out to 4.66 Å, and opposed in all of the Co–Co pairs at 6.65 Å and in none at 7.36 Å. The real crystal's pattern can be another.", "It isn't an altermagnet, since a translation takes one spin's atoms to the other's, which makes the two spins' bands the same at every k-point. None of the orders that were searched is one."]}}